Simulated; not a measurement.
{"formula": "SrZrGe2O7", "space_group": "C2", "property": "band gap under pressure", "method": {"name": "r²SCAN, from cells of slightly less and more volume with the shape and atoms relaxed, at 0 K", "program": "dft", "known_error": "In our tests of r²SCAN on nine mostly stiff crystals without moments, the gap's dE/d ln V was on average 1.0 eV from the measured one and its dE/dP 7 meV per GPa, though a soft crystal's error per GPa can be many times that."}, "notes": ["The remaining notes are on the crystal's structure and ground state.", "The gap in r²SCAN is typically 20 to 30% too narrow, by our tests."], "caution": "Some of these results are doubtful; see the notes after them.", "structure": {"cell": {"a": 7.211, "b": 8.888, "c": 4.859, "beta": 100.09}, "sites": [["Sr", "2a", 0, 0, 0], ["Zr", "2a", 0, 0.5952, 0], ["Ge", "4c", 0.2166, 0.2725, 0.4275], ["O", "2b", 0, 0.1961, 0.5], ["O", "4c", 0.1225, 0.7788, 0.2642], ["O", "4c", 0.1776, 0.4395, 0.2353], ["O", "4c", 0.2182, 0.6301, 0.7848]], "relaxed_in": "r²SCAN", "starting_structure": "a calculated one from the Open Quantum Materials Database"}, "values": {"gap_slope_with_pressure_meV_per_GPa": null, "gap_slope_with_log_volume_eV": null, "least_direct_gap_slope_with_log_volume_eV": null, "hydrostatic_bulk_modulus_GPa": 113}, "ground_state": {"method": "r²SCAN", "program": "dft", "energy_above_hull_meV_per_atom": 12, "band_gap_eV": 4.67, "magnetic_order": "none"}, "notes_on_the_results": {"notes": ["With 2% less and more volume (steps of 0.02 in ln V), and the shape and atoms relaxed, the pressure changes by +2.25 and −2.28 GPa, which is a bulk modulus of 113 GPa. Each 1% of volume changes a by 0.20%, b by 0.58% and c by 0.28%, and the angles too.", "The r²SCAN gap changes by +70 meV when squeezed and by −84 meV when stretched. Those make no single slope. The squeezed side alone gives a dE/d ln V of −3.52 eV and the stretched side −4.19, and neither counts as a result.", "The least direct gap changes by +70 meV when squeezed and by −84 meV when stretched. Those make no single slope. The squeezed side alone gives a dE/d ln V of −3.52 eV and the stretched side −4.19, and neither counts as a result."]}, "run_times": {"this_property": ["r²SCAN relaxation in a fixed cell, 9 runs (11 atoms, 288 k-points): from 15 s (1 step) to 39 s (6 steps) on 16 vCPUs (AMD EPYC), summing to 3.7 min.", "r²SCAN single point with band energies, 3 runs (11 atoms): from 23 s (64 k-points, bands at 44 k-points) to 25 s (60 k-points, bands at 66 k-points) on 4 vCPUs (AMD EPYC), summing to 72 s.", "Together these used 64 vCPU-minutes."]}}